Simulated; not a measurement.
{"formula": "Ca4Ir8As7", "space_group": "P2_1/m", "property": "surface energy and work function", "of": {"face": "(1 0 0)", "terminations": ["As, with CaAs at 0.69 Å beneath it as cut", "Ca, with As at 0.54 Å beneath it as cut"]}, "method": {"name": "r²SCAN on a slab", "program": "dft", "known_error": "In our r²SCAN tests, work functions were 0.2 eV too low on average and up to 0.7 (37 faces of 16 crystals), and five elements' mean surface energies within 21% of measurement; compounds' are untested."}, "notes": ["The surface stress is rough: in our test on one face of a metal, it went from 0.8 to 1.9 N/m with the mesh and the thickness.", "The cut breaks 18.1 Ca–As (2.88 to 3.45 Å), 5.4 Ir–As (2.36 to 2.41 Å) and 1.8 Ca–Ir (3.13 Å) bonds per nm², for the two new faces together.", "The slab's two sides differ, so its energy and stress are their means, and any pair of numbers is in the order of the terminations.", "The slab is bare and stoichiometric. A learned potential (PET-OMat) chose its cut and starting positions, from which r²SCAN relaxed it, with its middle held. A reconstruction may have been missed, and no other thickness was tried.", "The values leave out spin–orbit coupling."], "values": {"mean_surface_energy_J_per_m2": 1.01, "work_function_eV": [3.85, 3.4], "mean_tensile_surface_stress_averaged_over_directions_N_per_m": 0.7, "outer_atoms_move_out_from_slab_middle_A": [{"As": -0.08}, {"Ca": -0.17}]}, "structure": {"cell": {"a": 12.969, "b": 4.08, "c": 13.518, "beta": 98.28}, "sites": [["Ca", "2e", 0.0146, 0.25, 0.2094], ["Ca", "2e", 0.601, 0.25, 0.7029], ["Ca", "2e", 0.7139, 0.25, 0.0665], ["Ca", "2e", 0.7884, 0.25, 0.394], ["Ir", "2e", 0.0551, 0.25, 0.4521], ["Ir", "2e", 0.1646, 0.25, 0.7707], ["Ir", "2e", 0.2214, 0.25, 0.0997], ["Ir", "2e", 0.421, 0.25, 0.5019], ["Ir", "2e", 0.4854, 0.25, 0.9272], ["Ir", "2e", 0.5545, 0.25, 0.2198], ["Ir", "2e", 0.8417, 0.25, 0.639], ["Ir", "2e", 0.9246, 0.25, 0.9724], ["As", "2e", 0.0304, 0.25, 0.6282], ["As", "2e", 0.1089, 0.25, 0.9345], ["As", "2e", 0.2443, 0.25, 0.4202], ["As", "2e", 0.3477, 0.25, 0.7799], ["As", "2e", 0.4041, 0.25, 0.0851], ["As", "2e", 0.5599, 0.25, 0.3987], ["As", "2e", 0.809, 0.25, 0.8106]], "relaxed_in": "r²SCAN", "starting_structure": "a measured one from the Crystallography Open Database", "slab": {"atoms": 38, "thickness_A": 12.8, "surface_cell": {"a": 4.08, "b": 13.52, "gamma": 90.0}}}, "ground_state": {"method": "r²SCAN", "program": "dft", "energy_above_hull_meV_per_atom": 0, "magnetic_order": "none"}, "notes_on_the_results": {"notes": ["Another cut of this face gives 1.05 J/m², as the mean of its two sides."]}, "run_times": {"this_property": ["The learned potential PET-OMat, first guess at the structure, which DFT may not use (38 atoms): 16 s on 4 vCPUs (AMD EPYC).", "The learned potential PET-OMat, screening and relaxations of candidate slabs, 4 runs: from 1.9 min (at most 112 atoms, 1 face) to 5.8 min (at most 112 atoms, 8 faces) on 16 vCPUs (AMD EPYC), summing to 15 min.", "r²SCAN relaxation in a fixed cell, 7 runs (cell with vacuum): from 57 s (38 atoms, 27 k-points, 5 steps) to 9.0 min (76 atoms, 27 k-points, 7 steps) on 16 vCPUs, summing to 32 min.", "r²SCAN single point, 12 runs: from 70 s (38 atoms, 56 k-points, cell with vacuum) to 5.7 min (76 atoms, 56 k-points, cell with vacuum) on 16 vCPUs, summing to 32 min.", "Together these used 21 vCPU-hours.", "These runs were for 7 cuts of its faces together."]}}